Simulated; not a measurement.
{"film": "CoSi", "face": "CoSi(100)", "precursor": "Co(acac)2", "co_reactants": ["SiHCl3", "H2"], "abbreviations": {"Hacac": "acetylacetone (enol), C5H8O2", "acac": "acetylacetonate, C5H7O2"}, "about": "A calculated cycle of thermal atomic layer deposition (ALD), in growth on one face of the film itself, so it says nothing of nucleation on another material. Its values are calculated, and use a measurement only where they say so. The precursor and the process may never have been tried, and volatility wasn't calculated. * marks an adsorbed species, (g) a gas and (s) a solid. Formulas show which atoms are joined, and no multiple bonds.", "caveat": "In rev-vdW-DF2's tests of this slab with Cl, CO and an adatom, a finer k-mesh than the energies' moved an energy of adsorption by up to 0.008 eV (0.5%), a wider cell (where the site was the same) by 0.005 eV (0.3%), and more held layers by 0.01 eV (0.7%), where the percentages are of those energies' mean size. The clean slab has no moment in rev-vdW-DF2, but r²SCAN+rVV10 has a magnetic state that is 20 meV an atom lower, which isn't used.", "series": ["Thermal ALD on CoSi(100) with SiHCl3 and then H2, in which the metal's precursor changes", "Thermal ALD on CoSi(100) from Co(acac)2, in which the co-reactant changes", "Thermal ALD from Co(acac)2 and SiHCl3 and then H2, in which the film or its face changes"], "conditions": "Co(acac)2 at 10 Pa for 2 s, then SiHCl3 at 100 Pa for 10 s, then H2 at 100 Pa for 10 s, each followed by 5 s in vacuum.", "method": {"slab": "The slab was cut from the crystal at rev-vdW-DF2's lattice (a = 4.419 Å), and is 7.5 Å thick, with its lowest 50% of atoms held and Co and Si outermost. In rev-vdW-DF2 it had the lowest surface energy, by only 1 to 3%, of 29 endings of 6 low-index faces that aren't polar, each in its smallest cell, at chemical potentials midway between those of the film's equilibria with its two neighbouring solids.", "dft": "Plane-wave PAW DFT in our DFT code. Each adsorbed fragment and each step was calculated alone on a slab about 11 to 14 Å wide. Learned potentials proposed poses and paths, and rev-vdW-DF2 gave the structures and the adsorbates' harmonic vibrations. r²SCAN+rVV10, optB88-vdW and RPBE are single points on those. optB88-vdW is close kin to rev-vdW-DF2, so their agreement shows little. RPBE has no dispersion, and can leave a molecule unbound on those structures, which acts as a false barrier to its landing, so its kinetics means little for bulky precursors. r²SCAN+rVV10 would make this slab a magnet, so for states with a moment it ran without spin, and rev-vdW-DF2's change with spin was added. ", "network": "The steps were listed by rule: the loss of each ligand, the scissions of small fragments, chosen transfers of H and of ligands, and the ways to volatile products. A step outside that list may be faster. A metal complex or silane that any of our cycles doses is taken only in the pose in which it lands, even where a step makes it on the face. Some have a form that is lower by 0.2 to about 2 eV, so such a step can be far too slow. A larger ligand breaks down only by the one or two routes that a rough search with the learned potential PET-MAD found easiest, and takes H in one order. That choice matters: for one Ru precursor, adding other cycles' carbon fragments cut the growth 7 to 600 times, and the precursor's own deposition thousands of times.", "rates": "Harmonic transition-state theory, on the adsorbates' own modes less a saddle's lowest, with those under 50 cm⁻¹ raised to that, and ideal gases with their full entropy. There's no tunnelling, and equivalent paths count once. Diffusion and a molecule's landing in its adsorbed state are assumed to have no barrier. An atom joins or leaves a solid, with no barrier, as a bare adatom. On a flat face a lone one usually lies well above the solid, so the last ligand may leave more easily at a real step or island. A metal atom can also do so with one of the face's O, as at a kink, and in a further run with one halogen. Either can give etching, which may or may not be real. Where DFT's layers of a compound film's own elements, or of Al or Zn, gather into islands, atoms also pass straight between those and the solids, which can speed etching as well as growth, though a step's values are a lone adatom's. Other atoms first have to leave theirs.", "simulation": "Our own mean-field rate equations, with 15 sites a nm² and nothing fitted to measurements, ran from the clean face for up to 100 cycles. Residues can go on building up for thousands, so even a growth that isn't marked as still changing may later fall, or stop. By-products never return, one with a metal, Si or B but no C or H leaves no faster than its vapour pressure in that functional allows (where it isn't also a reactant, and the calculated solids and 100 Pa of O2 can make it up; RPBE's is often many powers of ten above the others', and can give false etching), and the face keeps its structure. In a cycle, residues stay on top and block the face, and a solid that their chemical potentials favour is only noted. The precursor was also run by itself, on the steps that all its cycles on this face share, and once more with its metal's carbides, nitrides, oxides and phosphides free to grow and one atomic layer of the film within reach. Any carbon of its own can also become graphite, with no barrier, in a third such run, and in no other. In those three its own O, and its N except on a nitride, are crowded as its other fragments are. No other solid has a surface of its own, so the model can miss the growth of an oxide that ends a real window. The cycles ended sooner only where they repeated exactly, or were very slow to integrate. Any others are marked as still changing if their deposit varied by over 5% plus 0.005 atoms a nm² in the last 30, unless they swing. A swing's mean can depend on the time steps. The metal and each calculated compound of the film's two elements can grow, with no barrier to nucleation or to mixing, though a bare metal atom reaches a compound only through its pure solid, and one atomic layer of the earlier film can react in each cycle, or in the whole of a reactant's run by itself. Many windows rest on that depth. Si or B that nothing takes up stays adsorbed, so its dose limits itself by assumption. Bare foreign adatoms that are under 1e-20 a site name no solid, unless the face also holds islands of them, or bare carbon chains.", "crowding": "A fragment's binding weakens as in DFT's layers of it, or of one with the same two or more atoms other than H, and steeply beyond the densest, which a small cell can make too sharp for a large ligand. Any other, and NH3, is raised by the layer's spreading pressure times its van der Waals footprint, and if it's volatile by at most its binding. Any attraction in DFT's layers is left out, unless single atoms gather into islands. A gas with a calculated vapour pressure counts as volatile above 1e-4 Pa, a sharp switch that can itself start or stop the growth. Only this cycle's own layers lend their curves, so another cycle on this face may crowd the same fragment differently. A molecule that may lie on top of the layer takes almost no room, so one that evaporates slowly can pile up past a layer. A metal complex's saddle is raised as its reactants are, and any other by the mean of its two sides. There are no hydrogen bonds between unlike species, so NH3 and H2O are hindered too much. In 5678 of our rev-vdW-DF2 calculations of a fragment or a saddle in a layer of another, made after this rule was chosen, the mean rise was 0.52 eV, and 0.80 eV by this rule, whose mean error was 0.50 eV (77% of the rises' mean size). 40% of those layers were of O, CO, Cl or F, and 75% on pure metals. A full layer can jam, since a step's products need their whole size in it, which can give a false lack of growth. Growth can be very sensitive to those sizes: making one residue 7% smaller cut one cycle's a hundredfold, and giving fragments that differ only in H their own sizes, in place of one, moved some onsets by over 200 K, in several functionals alike. The model also assumes that H crowds only H, that bare metal atoms crowd only each other, that a co-reactant's own O, N, halogen, Si, B, Al or Zn species crowd only each other (but for O beside a halide or oxide precursor), and that all the rest crowd each other. In DFT's layers those groups do crowd each other. The assumption stands in for a real layer's defects and for reactions on top of it, so the groups' amounts can add up to more than a real face holds. One further run has a single group. Where a layer was calculated in two cells, and its lone fragment binds more strongly in the wider one than in the narrower, that gain is left out, as is any smaller repulsion."}, "checks_against_measurements": ["This model missed our pass mark against published processes (70% of each outcome right, and temperatures within 50 K, better than guessing their median and 75% in order). So did an earlier version, whose cases guided its changes. It ran at its own doses, on flat faces, and is fitted to no case, but wasn't built blind to any. Growth counted, self-limited or not, at any temperature that the paper tried, unless one foreign solid stayed favoured. The figures are rev-vdW-DF2's. Its new cases are too few for a pass. Of 6 processes that grew the metal, it grew it in 3, but all of those are just old cases with one more dose. In 6 that grew an oxide or a nitride, it grew no metal, but nothing else either. For 7 precursors, its temperatures of decomposition were a mean 219 K from the published ones (42% of the absolute temperature; +162 K with its sign), or 120 K (23%; +40 K) if their carbon can become graphite, against 85 K for guessing their median. Many of the published ones are only upper bounds, and one is disputed. On the old cases, which are no test of the changes, it grew the metal in 19 of the 24 that did (RPBE in 4, and rev-vdW-DF2 in 2 if every adsorbate crowds every other), and wrongly in 3 of the 11 that didn't. It was off by 78 K (16%; +58 K) in 18 lowest reported temperatures of growth, against 47 K for guessing, and by 267 K (50%; +255 K) in 8 of decomposition, or 126 K (24%; +37 K) with graphite, against 86 K. Temperatures outside 50 to 650 °C count as those ends, and without graphite 9 of the 15 precursors didn't decompose below 650 °C. Most of the processes that grew the metal burn the ligands of Ru, Rh or Ir, and none confirms the model's growth from a chloride, or of a silicide or an aluminide.", "Against the tabulated enthalpies of 26 whole reactions of 12 precursors (halides, carbonyls and RuO₄), for each molecule of precursor, the mean absolute error was 1.57 eV (47% of the mean size) in rev-vdW-DF2, 1.59 (47%) in r²SCAN+rVV10, 1.94 (57%) in optB88-vdW and 1.76 (52%) in RPBE. Every one was too far uphill in every method, so the methods' spread doesn't show this error. VASP repeated three of them in all but RPBE, and was a further 0.05 to 0.36 eV uphill (2% to 13% of the error). In rev-vdW-DF2, 93 differences between them of over 0.3 eV (5.1 on average) were 15% off, and 95% had the right sign. So rev-vdW-DF2 missed our pass mark (0.5 eV and 15%). For 3 that burn two precursors' ligands, the mean absolute error was 5.53 eV (8.9% of the mean size) in rev-vdW-DF2, 4.46 (7.1%) in r²SCAN+rVV10, 5.67 (9.1%) in optB88-vdW and 4.88 (7.8%) in RPBE. So rev-vdW-DF2 missed our pass mark (the same).", "Against 15 barriers of small molecules on Ru, Rh, Ir and NiAl, derived from measurements (three are those of functionals that match molecular beams, one of them RPBE), the mean absolute error was 0.41 eV (46% of the mean size) in rev-vdW-DF2, 0.50 (55%) in r²SCAN+rVV10, 0.35 (39%) in optB88-vdW and 0.16 (18%) in RPBE. On average rev-vdW-DF2 put the 7 from the gas 0.56 eV (77%) too low, the 5 splittings on the surface 0.29 eV (31%) too low and the 3 recombinations 0.28 eV (22%) too high. In rev-vdW-DF2, 29 differences between them of over 0.2 eV (0.87 on average) were 58% off, and 86% had the right sign. So rev-vdW-DF2 missed our pass mark (0.2 eV and 25%, with differences under 50% off and 85% right in sign). RPBE met it. Trends between faces are barely tested. No measured case had a halogen, a precursor or a large ligand, or was on Mo or a silicide.", "Against 9 binding energies of H, O and small molecules on Ru, Rh and Ir, derived from measurements, the mean absolute error was 0.33 eV (29% of the mean size) in rev-vdW-DF2, 0.49 (43%) in r²SCAN+rVV10, 0.33 (29%) in optB88-vdW and 0.29 (25%) in RPBE. In rev-vdW-DF2, all of them were too strong. RPBE's error is mostly that of NH₃ and two alkanes, which it binds too weakly or not at all. In rev-vdW-DF2, 7 differences between them of over 0.2 eV (0.61 on average) were 25% off, and 100% had the right sign. So rev-vdW-DF2 missed our pass mark (0.2 eV and 25%, with differences under 50% off and 85% right in sign). Trends between faces are barely tested. No measured case had a halogen, a precursor or a large ligand, or was on Mo or a compound."], "this_network": {"fragments": 83, "steps": {"with a saddle": 118, "with no saddle on their lowest proposed path": 1, "with an estimated top": 2, "dropped, since a fragment of theirs falls apart by itself": 1}, "layers": 17}, "how_steps_are_given": "Each functional's list is the reaction energy and the barrier (electronic, in eV), and log10 of the rate constant per second at 200, 300 and 400 °C. All are for the bare face, and count from reactants that lie apart, so crowding changes them. A rate is the constant times each reactant's coverage, and a landing's is for one site at its dose's pressure. The bonds and the prefactor are rev-vdW-DF2's, and the prefactor goes with the electronic barrier at 300 °C. The lists of fastest steps rank only scissions, chosen transfers and desorption, and not additions or most other reverse steps, which may be faster.", "cycle": {"simulation": "rev-vdW-DF2's at 375 °C", "outcome": "self-limited growth", "its last cycle's balance for each Co atom, to two figures, without traces but with side reactions, which an endless supply of gas can make huge": "Co(acac)2(g) + 2400 SiHCl3(g) → CoSi(s) + 620 SiCl4(g) + 0.6 CH2CCHCCH(g) + 1700 SiCl2(g) + 2.1 C2H4(g) + 0.83 CO2(g) + 0.18 C2H2(g) + 1.5 CO(g) + 620 H2(g) + 0.06 CH4(g) + 1100 HCl(g) + 0.84 H2O(g)", "doubt": "For its gases to leave at 375 °C, the model's crowding has to weaken their binding: CH2CCHCCH's by at least 1.2 eV. On a real face they may stay, or react in another way.", "route": "One closed route along that cycle's net flows, for one unit of CoSi. Others run beside it, so its net reaction needn't be the balance. On balance this route takes up no H2.", "net": {"reaction": "Co(acac)2(g) + SiHCl3(g) → CoSi(s) + 2/3 CH2CCHCCH(g) + 4/3 C2H4(g) + 4 CO(g) + 2 H2(g) + 3 HCl(g)", "electronic energy, and free energy at 200, 300 and 400 °C with each gas at 1 bar, in eV": {"rev-vdW-DF2": [10.03, 2.52, 1.18, -0.16], "r²SCAN+rVV10": [11.62, 4.11, 2.77], "optB88-vdW": [10.16, 2.65, 1.31, -0.03], "RPBE": [8.52, 1.01, -0.33, -1.67]}, "by_other_methods": {"about": "Enthalpy at 298 K, partly from measurement. The gases and the solid's free atoms are in each method, in Gaussians, with rev-vdW-DF2's vibrations. The atoms condense by their elements' measured enthalpies of sublimation (CRC Handbook, 2000), and a compound forms from its elements in rev-vdW-DF2. It has no spin–orbit coupling, whose lowering of a heavy atom would put deposition further downhill. No rate or simulation uses it. Against the tabulated enthalpies of 12 reductions of gaseous halides and oxides by H₂, the mean absolute error was 0.46 eV (20% of the mean size) in ωB97M-V, 0.55 (23%) in ωB97M(2) and 0.35 (15%) in CCSD(T). So ωB97M-V missed our pass mark (0.5 eV and 15%). On the 26 reactions by which the slabs' methods were checked, the mean absolute error was 0.72 eV (21% of the mean size) in ωB97M-V, 0.85 (25%) in ωB97M(2) and 0.32 (9.4%) in CCSD(T). On the 3 that burn ligands, the mean absolute error was 1.68 eV (2.7% of the mean size) in ωB97M-V, 1.68 (2.7%) in ωB97M(2) and 0.32 (2.1%) in CCSD(T) (on the 1 that gave a value). No scored case had Rh or Ir. The double hybrid ωB97M(2) can break down on Ni and Co complexes: it gives 4.0 eV for Ni(CO)4 → Ni + 4 CO, over twice CCSD(T)'s 1.9. No scored case had Co.", "enthalpy_at_25_°C_eV": {"ωB97M-V": 8.33, "ωB97M(2)": 8.29}}}, "doses": [{"dose": "Co(acac)2", "sum": "CoSi(s) + Co(acac)2(g) → Co2Si(s) + 2/3 CH2CCHCCH(g) + 4/3 CH2CCHCCH* + 3 H2(g) + 4 O*", "steps": [{"step": "Co(acac)2(g) → Co(acac)2*", "rev-vdW-DF2": [-2.9, 0.0, 3.7, 3.7, 3.6], "r²SCAN+rVV10": [-2.81, 0.0, 3.7, 3.7, 3.6], "optB88-vdW": [-3.03, 0.0, 3.7, 3.7, 3.6], "RPBE": [-0.23, 0.0, -1.0, -1.3, -1.4]}, {"step": "Co(acac)2* → Co(acac)* + acac*", "note": "Its top is the highest of several saddles.", "rev-vdW-DF2": [-0.65, 6.2, 7.6, 8.6], "r²SCAN+rVV10": [-0.54, 4.1, 5.8, 7.1], "optB88-vdW": [-0.44, 0.79, 6.0, 7.4, 8.4], "RPBE": [-0.45, 0.57, 8.4, 9.4, 10.1], "bonds_at_the_saddle": "Co–O 1.94 Å", "log10_prefactor": 14.4}, {"step": "Co(acac)* → Co(CH3C(O)CHC(CH2)O)* + H*", "rev-vdW-DF2": [0.19, 0.84, 4.6, 6.0, 7.0], "r²SCAN+rVV10": [0.05, 5.4, 6.7, 7.5], "optB88-vdW": [0.21, 0.94, 3.5, 5.1, 6.2], "RPBE": [0.17, 0.91, 3.9, 5.4, 6.5], "bonds_at_the_saddle": "C–H 1.56 Å", "log10_prefactor": 13.4}, {"step": "Co(CH3C(O)CHC(CH2)O)* → Co* + CH3C(O)CHC(CH2)O*", "note": "Its top is the highest of several saddles.", "rev-vdW-DF2": [0.41, 1.26, 0.2, 2.5, 4.1], "r²SCAN+rVV10": [0.66, -1.8, 0.9, 2.8], "optB88-vdW": [0.38, 1.21, 0.7, 2.9, 4.5], "RPBE": [0.42, 1.16, 3.4, 4.9], "bonds_at_the_saddle": "Co–O 2.04 Å", "log10_prefactor": 13.6}, {"step": "acac* → CH3C(O)CHC(CH2)O* + H*", "rev-vdW-DF2": [0.68, 6.4, 7.5, 8.3], "r²SCAN+rVV10": [0.13, 0.69, 6.2, 7.4, 8.2], "optB88-vdW": [0.09, 0.71, 6.0, 7.2, 8.0], "RPBE": [0.13, 0.69, 6.3, 7.4, 8.2], "bonds_at_the_saddle": "C–H 1.59 Å", "log10_prefactor": 13.5}, {"step": "CH3C(O)CHC(CH2)O* → CH3CCHC(CH2)O* + O*", "times": "2", "rev-vdW-DF2": [0.04, 1.34, -0.7, 1.7, 3.4], "r²SCAN+rVV10": [0.09, 1.43, -1.6, 0.9, 2.7], "optB88-vdW": [0.05, 1.38, -1.1, 1.3, 3.1], "RPBE": [0.27, 1.45, -1.9, 0.7, 2.5], "bonds_at_the_saddle": "C–O 1.98 Å", "log10_prefactor": 13.5}, {"step": "CH3CCHC(CH2)O* → CH3CCHCCH2* + O*", "times": "2", "rev-vdW-DF2": [-0.41, 0.87, 3.6, 5.2, 6.3], "r²SCAN+rVV10": [-0.64, 0.83, 4.1, 5.6, 6.6], "optB88-vdW": [-0.36, 0.91, 3.2, 4.9, 6.0], "RPBE": [-0.29, 1.15, 0.6, 2.7, 4.2], "bonds_at_the_saddle": "C–O 1.98 Å", "log10_prefactor": 12.9}, {"step": "CH3CCHCCH2* → CH3CCHCCH* + H*", "times": "2", "rev-vdW-DF2": [-0.08, 0.29, 10.8, 11.2, 11.5], "r²SCAN+rVV10": [-0.09, 0.31, 10.7, 11.1, 11.4], "optB88-vdW": [-0.06, 0.34, 10.4, 10.9, 11.2], "RPBE": [-0.07, 0.31, 10.7, 11.1, 11.4], "bonds_at_the_saddle": "C–H 1.61 Å", "log10_prefactor": 13.8}, {"step": "CH3CCHCCH* → CH2CCHCCH* + H*", "times": "2", "rev-vdW-DF2": [0.55, 0.9, 4.4, 5.9, 6.9], "r²SCAN+rVV10": [0.58, 0.93, 4.1, 5.6, 6.7], "optB88-vdW": [0.54, 0.93, 4.1, 5.7, 6.8], "RPBE": [0.65, 1.03, 3.1, 4.8, 6.0], "bonds_at_the_saddle": "C–H 1.84 Å", "log10_prefactor": 13.8}, {"step": "CH2CCHCCH* → CH2CCHCCH(g)", "times": "2/3", "rev-vdW-DF2": [4.0, 4.0, -21.5, -14.2, -9.1], "r²SCAN+rVV10": [4.45, 4.45, -26.3, -18.1, -12.4], "optB88-vdW": [3.79, 3.79, -19.3, -12.4, -7.5], "RPBE": [2.58, 2.58, -6.4, -1.7, 1.5], "log10_prefactor": 21.0}, {"step": "2 H* → H2*", "times": "3", "rev-vdW-DF2": [-0.21, 0.22, 11.6, 12.0, 12.3], "r²SCAN+rVV10": [-0.26, 0.16, 12.2, 12.5, 12.7], "optB88-vdW": [-0.2, 0.26, 11.1, 11.6, 11.9], "RPBE": [-0.21, 0.26, 11.1, 11.6, 11.9], "bonds_at_the_saddle": "H–H 1.97 Å", "log10_prefactor": 13.9}, {"step": "H2* → H2(g)", "times": "3", "rev-vdW-DF2": [0.66, 0.66, 8.5, 9.6, 10.3], "r²SCAN+rVV10": [0.83, 0.83, 6.6, 8.0, 9.0], "optB88-vdW": [0.59, 0.59, 9.2, 10.2, 10.8], "RPBE": [0.44, 0.44, 10.8, 11.5, 11.9], "log10_prefactor": 15.3}, {"step": "Co* → Co(s)", "note": "r²SCAN+rVV10's energy is left out, since the adatom's borrowed change with spin wouldn't cancel against the solid's own. That functional's simulation still uses it.", "reaction_energy_eV": {"rev-vdW-DF2": -1.12, "optB88-vdW": -1.08, "RPBE": -0.96}}, {"step": "2 CoSi(s) → Co2Si(s) + Si*", "reaction_energy_eV": {"rev-vdW-DF2": 0.94, "r²SCAN+rVV10": 0.9, "optB88-vdW": 0.84, "RPBE": 0.96}}, {"step": "Co(s) + Si* → CoSi(s)", "reaction_energy_eV": {"rev-vdW-DF2": -1.09, "r²SCAN+rVV10": -0.94, "optB88-vdW": -1.0, "RPBE": -1.05}}]}, {"dose": "SiHCl3", "sum": "Co2Si(s) + SiHCl3(g) + 4/3 CH2CCHCCH* + 4 O* → 2 CoSi(s) + 4 CO(g) + 5/3 H2(g) + 3 HCl(g) + 4/3 C2*", "steps": [{"step": "SiHCl3(g) → SiHCl3*", "rev-vdW-DF2": [0.0, 4.8, 4.8, 4.8], "r²SCAN+rVV10": [-1.27, 0.0, 4.8, 4.8, 4.8], "optB88-vdW": [-1.19, 0.0, 4.8, 4.8, 4.8], "RPBE": [0.01, 0.01, 0.4, 0.7, 0.9]}, {"step": "CH2CCHCCH* → CH2CCHC* + CH*", "times": "4/3", "rev-vdW-DF2": [0.71, 1.63, -3.7, -0.7, 1.4], "r²SCAN+rVV10": [0.66, 1.76, -5.0, -1.9, 0.4], "optB88-vdW": [0.7, 1.63, -3.7, -0.7, 1.4], "RPBE": [0.8, 1.75, -5.0, -1.8, 0.4], "bonds_at_the_saddle": "C–C 2.13 Å", "log10_prefactor": 13.6}, {"step": "SiHCl3* → SiCl3* + H*", "note": "In DFT further bonds parted beyond its top.", "rev-vdW-DF2": [0.01, 13.0, 13.0, 13.0], "r²SCAN+rVV10": [-0.49, 0.0, 13.0, 13.1, 13.1], "optB88-vdW": [-0.45, 0.15, 11.6, 11.9, 12.0], "RPBE": [-0.65, 0.04, 12.9, 12.9, 12.9], "bonds_at_the_saddle": "Si–H 2.49 Å", "log10_prefactor": 13.2}, {"step": "SiCl3* → SiCl2* + Cl*", "rev-vdW-DF2": [0.05, 11.6, 11.9, 12.0], "r²SCAN+rVV10": [-0.08, 0.09, 11.9, 12.1, 12.2], "optB88-vdW": [0.19, 0.19, 11.1, 11.5, 11.9], "RPBE": [0.22, 0.22, 10.8, 11.3, 11.6], "bonds_at_the_saddle": "Cl–Si 2.69 Å", "log10_prefactor": 12.9}, {"step": "CH2CCHC* → CH2CCC* + H*", "times": "4/3", "rev-vdW-DF2": [0.64, 1.16, 2.1, 4.0, 5.4], "r²SCAN+rVV10": [0.57, 1.14, 2.4, 4.3, 5.6], "optB88-vdW": [0.7, 1.24, 1.3, 3.4, 4.9], "RPBE": [0.78, 1.36, 0.0, 2.3, 4.0], "bonds_at_the_saddle": "C–H 1.81 Å", "log10_prefactor": 14.3}, {"step": "CH2CCC* → CH2C* + C2*", "times": "4/3", "rev-vdW-DF2": [0.65, 1.21, 0.8, 3.0, 4.5], "r²SCAN+rVV10": [0.55, 1.18, 1.1, 3.2, 4.7], "optB88-vdW": [0.63, 1.23, 0.6, 2.8, 4.4], "RPBE": [0.63, 1.29, 0.0, 2.3, 3.9], "bonds_at_the_saddle": "C–C 2.05 Å", "log10_prefactor": 13.6}, {"step": "SiCl2* → SiCl* + Cl*", "rev-vdW-DF2": [-0.06, 0.23, 10.1, 10.5, 10.8], "r²SCAN+rVV10": [0.01, 0.23, 10.1, 10.5, 10.8], "optB88-vdW": [-0.06, 0.22, 10.2, 10.6, 10.9], "RPBE": [-0.01, 0.19, 10.5, 10.8, 11.1], "bonds_at_the_saddle": "Cl–Si 3.58 Å", "log10_prefactor": 12.5}, {"step": "CH2C* → CHC* + H*", "times": "4/3", "rev-vdW-DF2": [0.65, 0.84, 5.5, 6.8, 7.7], "r²SCAN+rVV10": [0.64, 0.85, 5.3, 6.6, 7.6], "optB88-vdW": [0.62, 0.92, 4.5, 6.0, 7.1], "RPBE": [0.52, 1.0, 3.7, 5.4, 6.5], "bonds_at_the_saddle": "C–H 1.78 Å", "log10_prefactor": 14.1}, {"step": "SiCl* → Cl* + Si*", "rev-vdW-DF2": [0.03, 0.09, 11.6, 11.8, 11.9], "r²SCAN+rVV10": [-0.03, 0.1, 11.5, 11.7, 11.8], "optB88-vdW": [0.04, 0.09, 11.7, 11.8, 11.9], "RPBE": [-0.03, 0.09, 11.7, 11.8, 11.9], "bonds_at_the_saddle": "Si–Cl 3.07 Å", "log10_prefactor": 12.6}, {"step": "Co2Si(s) + Si* → 2 CoSi(s)", "reaction_energy_eV": {"rev-vdW-DF2": -0.94, "r²SCAN+rVV10": -0.9, "optB88-vdW": -0.84, "RPBE": -0.96}}, {"step": "CHC* → CH* + C*", "times": "4/3", "rev-vdW-DF2": [0.55, 1.47, -2.7, 0.0, 1.8], "r²SCAN+rVV10": [0.52, 1.49, -2.9, -0.2, 1.7], "optB88-vdW": [0.56, 1.55, -3.5, -0.7, 1.3], "RPBE": [1.03, 1.78, -6.0, -2.7, -0.5], "bonds_at_the_saddle": "C–C 2.17 Å", "log10_prefactor": 12.9}, {"step": "CH* + O* → HCO*", "times": "8/3", "rev-vdW-DF2": [0.41, 1.23, 0.2, 2.5, 4.1], "r²SCAN+rVV10": [0.56, 1.32, -0.8, 1.6, 3.3], "optB88-vdW": [0.47, 1.32, -0.8, 1.6, 3.3], "RPBE": [0.11, 1.05, 2.1, 4.0, 5.4], "bonds_at_the_saddle": "C–O 1.89 Å", "log10_prefactor": 13.3}, {"step": "HCO* → CO* + H*", "times": "8/3", "rev-vdW-DF2": [-0.78, 0.49, 8.7, 9.6, 10.2], "r²SCAN+rVV10": [-0.82, 0.61, 7.5, 8.6, 9.4], "optB88-vdW": [0.47, 9.0, 9.8, 10.4], "RPBE": [-0.9, 0.36, 10.1, 10.7, 11.2], "bonds_at_the_saddle": "C–H 1.13 Å", "log10_prefactor": 13.9}, {"step": "Cl* + H* → HCl*", "times": "3", "rev-vdW-DF2": [0.93, 1.02, 3.5, 5.3, 6.6], "r²SCAN+rVV10": [0.99, 1.09, 2.8, 4.8, 6.1], "optB88-vdW": [0.93, 1.06, 3.1, 5.0, 6.3], "RPBE": [0.89, 1.0, 3.7, 5.5, 6.8], "bonds_at_the_saddle": "Cl–H 1.53 Å", "log10_prefactor": 14.3}, {"step": "HCl* → HCl(g)", "times": "3", "rev-vdW-DF2": [0.47, 0.47, 10.0, 10.7, 11.2], "r²SCAN+rVV10": [0.57, 0.57, 8.9, 9.8, 10.4], "optB88-vdW": [0.47, 0.47, 10.0, 10.7, 11.2], "RPBE": [0.04, 0.04, 13.0, 13.1, 13.1], "log10_prefactor": 14.8}, {"step": "C* + O* → CO*", "times": "4/3", "rev-vdW-DF2": [-1.45, 1.29, -0.3, 2.1, 3.7], "r²SCAN+rVV10": [-1.52, 1.33, -0.7, 1.8, 3.5], "optB88-vdW": [-1.36, 1.43, -1.8, 0.9, 2.7], "RPBE": [-2.04, 0.99, 2.9, 4.7, 6.0], "bonds_at_the_saddle": "C–O 1.86 Å", "log10_prefactor": 13.4}, {"step": "CO* → CO(g)", "times": "4", "rev-vdW-DF2": [2.08, 2.08, -5.6, -1.9, 0.6], "r²SCAN+rVV10": [2.26, 2.26, -7.5, -3.5, -0.7], "optB88-vdW": [2.04, 2.04, -5.2, -1.6, 0.9], "RPBE": [1.72, 1.72, -1.7, 1.3, 3.4], "log10_prefactor": 16.4}, {"step": "2 H* → H2*", "times": "5/3", "values": "as above"}, {"step": "H2* → H2(g)", "times": "5/3", "values": "as above"}]}, {"dose": "H2", "sum": "8/3 H2(g) + 4/3 C2* → 4/3 C2H4(g)", "steps": [{"step": "H2(g) → H2*", "times": "8/3", "rev-vdW-DF2": [-0.66, 0.0, 5.8, 5.7, 5.7], "r²SCAN+rVV10": [-0.83, 0.0, 5.8, 5.7, 5.7], "optB88-vdW": [-0.59, 0.0, 5.8, 5.7, 5.7], "RPBE": [-0.44, 0.0, 5.8, 5.7, 5.7]}, {"step": "H2* → 2 H*", "times": "8/3", "rev-vdW-DF2": [0.21, 0.43, 9.6, 10.2, 10.7], "r²SCAN+rVV10": [0.26, 0.42, 9.6, 10.3, 10.7], "optB88-vdW": [0.2, 9.2, 9.9, 10.4], "RPBE": [0.21, 0.47, 9.1, 9.8, 10.4], "bonds_at_the_saddle": "H–H 1.97 Å", "log10_prefactor": 14.0}, {"step": "C2* + H* → CHC*", "times": "4/3", "rev-vdW-DF2": [-0.45, 0.38, 9.4, 10.1, 10.6], "r²SCAN+rVV10": [-0.34, 0.38, 9.4, 10.1, 10.6], "optB88-vdW": [-0.58, 0.42, 9.0, 9.8, 10.3], "RPBE": [-0.64, 0.43, 8.8, 9.6, 10.2], "bonds_at_the_saddle": "C–H 1.66 Å", "log10_prefactor": 13.4}, {"step": "CHC* + H* → CH2C*", "times": "4/3", "rev-vdW-DF2": [-0.65, 0.19, 10.5, 10.8, 11.0], "r²SCAN+rVV10": [-0.64, 0.22, 10.1, 10.5, 10.8], "optB88-vdW": [-0.62, 0.3, 9.2, 9.8, 10.2], "RPBE": [-0.52, 0.48, 7.3, 8.2, 8.8], "bonds_at_the_saddle": "C–H 1.78 Å", "log10_prefactor": 12.4}, {"step": "CH2C* + H* → CH2CH*", "times": "4/3", "rev-vdW-DF2": [0.42, 8.6, 9.4, 9.9], "r²SCAN+rVV10": [-0.78, 0.42, 8.5, 9.3, 9.9], "optB88-vdW": [-0.82, 0.45, 8.2, 9.1, 9.7], "RPBE": [-0.9, 0.48, 8.0, 8.9, 9.5], "bonds_at_the_saddle": "C–H 1.71 Å", "log10_prefactor": 13.0}, {"step": "CH2CH* + H* → C2H4*", "times": "4/3", "rev-vdW-DF2": [-0.14, 0.92, 2.7, 4.5, 5.8], "r²SCAN+rVV10": [-0.09, 0.96, 2.4, 4.3, 5.6], "optB88-vdW": [-0.16, 0.96, 2.4, 4.3, 5.6], "RPBE": [-0.27, 0.91, 2.9, 4.7, 5.9], "bonds_at_the_saddle": "C–H 1.16 Å", "log10_prefactor": 12.7}, {"step": "C2H4* → C2H4(g)", "times": "4/3", "rev-vdW-DF2": [1.32, 1.32, 2.9, 5.2, 6.8], "r²SCAN+rVV10": [1.47, 1.47, 1.4, 3.9, 5.7], "optB88-vdW": [1.27, 1.27, 3.5, 5.7, 7.2], "RPBE": [0.69, 0.69, 9.6, 10.8, 11.5], "log10_prefactor": 16.8}]}]}, "competing_reactions": {"fastest_steps_of_each_reactant_and_ligand": {"Co(acac)2*": [{"step": "Co(acac)2* → Co(acac)* + acac*", "values": "as above"}, {"step": "Co(acac)2* → Co(CH3C(O)CHC(CH2)O)(acac)* + H*", "rev-vdW-DF2": [0.15, 0.61, 6.0, 6.9, 7.6], "r²SCAN+rVV10": [0.07, 0.55, 6.7, 7.5, 8.1], "optB88-vdW": [0.21, 0.72, 4.9, 6.0, 6.8], "RPBE": [0.38, 0.86, 3.3, 4.7, 5.7], "bonds_at_the_saddle": "C–H 1.59 Å", "log10_prefactor": 12.3}, {"step": "Co(acac)2* + H* → Co(acac)* + Hacac*", "note": "Its top is the highest of several saddles.", "rev-vdW-DF2": [-0.37, 1.42, 0.0, 2.5, 4.3], "r²SCAN+rVV10": [-0.14, 1.66, -2.5, 0.4, 2.5], "optB88-vdW": [-0.13, 1.52, -1.0, 1.7, 3.6], "RPBE": [-0.26, 1.23, 2.0, 4.2, 5.7], "bonds_at_the_saddle": "Co–O 3.34 Å, O–H 1.36 Å", "log10_prefactor": 15.0}, {"step": "Co(acac)2* → Co(acac)2(g)", "rev-vdW-DF2": [2.9, 2.9, -10.8, -5.5, -1.8], "r²SCAN+rVV10": [2.81, 2.81, -9.8, -4.7, -1.1], "optB88-vdW": [3.03, 3.03, -12.1, -6.6, -2.8], "RPBE": [0.23, 0.23, 13.0, 13.1, 13.1], "log10_prefactor": 20.0}], "SiHCl3*": [{"step": "SiHCl3* → SiCl3* + H*", "values": "as above"}, {"step": "SiHCl3* → SiHCl2* + Cl*", "rev-vdW-DF2": [11.7, 11.9, 12.0], "r²SCAN+rVV10": [-0.89, 0.0, 13.0, 13.0, 12.9], "optB88-vdW": [-0.51, 0.22, 10.7, 11.0, 11.3], "RPBE": [-0.68, 0.11, 11.8, 12.0, 12.1], "bonds_at_the_saddle": "Si–Cl 2.95 Å", "log10_prefactor": 12.9}, {"step": "SiHCl3* → SiHCl3(g)", "rev-vdW-DF2": [4.6, 6.6, 8.0], "r²SCAN+rVV10": [1.27, 1.27, 3.8, 6.0, 7.5], "optB88-vdW": [1.19, 1.19, 4.6, 6.6, 8.0], "RPBE": [-0.01, 0.0, 13.0, 13.1, 13.1], "log10_prefactor": 17.1}], "H2*": [{"step": "H2* → 2 H*", "values": "as above"}, {"step": "H2* → H2(g)", "values": "as above"}], "acac*": [{"step": "acac* → CH3C(O)CHC(CH2)O* + H*", "values": "as above"}, {"step": "acac* → CH3CCHC(CH3)O* + O*", "rev-vdW-DF2": [-0.05, 0.83, 3.6, 5.1, 6.2], "r²SCAN+rVV10": [-0.11, 0.86, 3.3, 4.8, 5.9], "optB88-vdW": [-0.04, 0.85, 3.4, 4.9, 6.0], "RPBE": [0.26, 1.07, 1.1, 3.0, 4.4], "bonds_at_the_saddle": "C–O 2.10 Å", "log10_prefactor": 12.4}]}, "the_precursor_alone": {"about": "One dose and purge of the precursor on the clean face at 400 °C, in rev-vdW-DF2's simulation.", "gases_given_off_less_taken_up_per_nm2": {"H2(g)": 8.0, "CO(g)": 2.0, "Co(acac)2(g)": -1.4, "CH2CCHCCH(g)": 0.59, "C2H2(g)": 0.41, "CO2(g)": 0.2, "H2O(g)": 0.041}, "left_on_each_nm2": {"C2*": 3.9, "O*": 3.1}, "doubt": "For its gases to leave at 400 °C, the model's crowding has to weaken their binding: CH2CCHCCH's by at least 1.1 eV. On a real face they may stay, or react in another way.", "one_of_its_routes": "CoSi(s) + Co(acac)2(g) → Co2Si(s) + 2 CH2CCHCCH(g) + 3 H2(g) + 4 O*", "steps": [{"step": "Co(acac)2(g) → Co(acac)2*", "values": "as above"}, {"step": "Co(acac)2* → Co(acac)* + acac*", "values": "as above"}, {"step": "Co(acac)* → Co(CH3C(O)CHC(CH2)O)* + H*", "values": "as above"}, {"step": "Co(CH3C(O)CHC(CH2)O)* → Co* + CH3C(O)CHC(CH2)O*", "values": "as above"}, {"step": "acac* → CH3C(O)CHC(CH2)O* + H*", "values": "as above"}, {"step": "CH3C(O)CHC(CH2)O* → CH3CCHC(CH2)O* + O*", "times": "2", "values": "as above"}, {"step": "CH3CCHC(CH2)O* → CH3CCHCCH2* + O*", "times": "2", "values": "as above"}, {"step": "CH3CCHCCH2* → CH3CCHCCH* + H*", "times": "2", "values": "as above"}, {"step": "CH3CCHCCH* → CH2CCHCCH* + H*", "times": "2", "values": "as above"}, {"step": "CH2CCHCCH* → CH2CCHCCH(g)", "times": "2", "values": "as above"}, {"step": "2 H* → H2*", "times": "3", "values": "as above"}, {"step": "H2* → H2(g)", "times": "3", "values": "as above"}, {"step": "Co* → Co(s)", "values": "as above"}, {"step": "2 CoSi(s) → Co2Si(s) + Si*", "values": "as above"}, {"step": "Co(s) + Si* → CoSi(s)", "values": "as above"}]}, "by_thermodynamics": {"about": "Each reactant's most favourable overall reaction by itself or with the film, whatever its rate, among the calculated solids and this network's gases, by rev-vdW-DF2's free energy at 300 °C.", "Co(acac)2": {"reaction": "5 CoSi(s) + Co(acac)2(g) → 3 Co2Si(s) + 2 SiO2(s) + 13/2 C(s) + 7/2 CH4(g)", "electronic energy, and free energy at 200, 300 and 400 °C with each gas at 1 bar, in eV": {"rev-vdW-DF2": [-10.74, -11.93, -12.14, -12.33], "r²SCAN+rVV10": [-11.28, -12.47, -12.67, -12.86], "optB88-vdW": [-11.49, -12.68, -12.88, -13.07], "RPBE": [-9.0, -10.19, -10.39, -10.59]}, "agreement": "The functionals agree on the sign at 300 °C, where they differ by up to 2.49 eV, or 21% of its mean size."}, "SiHCl3": {"reaction": "1/4 CoSi(s) + SiHCl3(g) → 1/4 CoSi2(s) + 3/4 SiCl4(g) + 1/2 H2(g)", "electronic energy, and free energy at 200, 300 and 400 °C with each gas at 1 bar, in eV": {"rev-vdW-DF2": [-0.05, -0.13, -0.14], "r²SCAN+rVV10": [-0.06, -0.13, -0.14, -0.16], "optB88-vdW": [-0.03, -0.1, -0.11], "RPBE": [0.04, -0.03, -0.04, -0.05]}}, "H2": "none"}, "decomposition_in_the_gas": {"method": "Single points in Gaussian bases in our DFT code, on PBE0-D3(BJ) structures, for the single steps that a search with the learned potential OrbMol-v2 found likeliest. Saddles have transition-state theory's rates, and bonds that break without one a ceiling, from rejoining at every collision. The rates are for 10 Pa of the vapour in 100 Pa of N2, and are forward ones alone, so less is lost where the products rejoin. Surfaces, chains and routes of several steps aren't counted, and can be far faster. Against 5 measured rates of silanes' and aluminium alkyls' eliminations at high pressure, the rates were off by a mean factor of 18.1 in ωB97M-V, 19.8 in PBE0-D3(BJ) and 86.0 in r²SCAN-D4. As free-energy barriers, in ωB97M-V, 8 differences between them of over 0.2 eV (0.68 on average) were 29% off, and 100% had the right sign. So ωB97M-V missed our pass mark (tenfold, with differences under 50% off and 85% right in sign). No transition metal's rate was checked, nor the slowing at low pressure. These rates aren't in the simulation.", "Co(acac)2": {"fastest_at_400_°C": "Co(acac)2 → Co(acac)(CH3) + CH3C(O)CHCO", "log10 of a ceiling on the calculated channels' forward rate per second at 200, 300 and 400 °C": {"ωB97M-V": [-13.3, -8.4, -4.9], "PBE0-D3(BJ)": [-13.6, -8.6, -5.1], "r²SCAN-D4": [-11.6, -6.2, -3.0], "ωB97M(2)": [-12.9, -8.0, -4.6]}}, "SiHCl3": {"fastest_at_400_°C": "SiHCl3 → SiCl2 + HCl", "log10 of the calculated channels' forward rate per second at 200, 300 and 400 °C": {"ωB97M-V": [-18.0, -12.5, -8.6], "PBE0-D3(BJ)": [-16.2, -11.0, -7.4], "r²SCAN-D4": [-15.6, -10.5, -7.0], "ωB97M(2)": [-18.8, -13.1, -9.2], "CCSD(T)": [-18.4, -12.8, -8.9]}}, "H2": {"fastest_at_400_°C": "H2 → 2 H", "log10 of a ceiling on the calculated channels' forward rate per second at 200, 300 and 400 °C": {"ωB97M-V": [-39.8, -31.6, -25.8], "PBE0-D3(BJ)": [-38.0, -30.1, -24.5], "r²SCAN-D4": [-39.4, -31.3, -25.6], "ωB97M(2)": [-39.8, -31.6, -25.8], "CCSD(T)": [-40.2, -31.9, -26.1]}}}}, "simulated_growth": {"about": "Simulated every 25 °C. Growth is the metal's atoms a nm² in the last cycle, and counts from 0.15. It's unlimited, as in chemical vapour deposition, if it's over 30 or if a dose of the precursor by itself still deposits over a quarter as much after 200 to 1,900 s of it, on the shared steps, which lack any traps or routes that this cycle's add. That deposit may then still be changing, by tenfold or more. What one reactant deposits otherwise is named at about that share, and etching is a net loss of the metal. Such rates assume an endless supply of gas. Self-limited growth needn't be saturated, since the cycle may clear the residues that stop a reactant by itself. A window is where growth is self-limited, the metal's share of the deposit is within 9 at.% of the film's, the precursor doesn't go on depositing with its residues, and no foreign solid is named. One is named only if it's favoured at the end of every dose (in unlimited growth, of the precursor's), among the elements and the incomplete set of compounds, nearly all binary, that were calculated. The face also has to hold over one atom a nm² of each of its foreign elements, even if only in whole ligands, so a solid may be favoured within a window too. Of several, the one that gains most for each of its atoms is named, though another may be more stable. Where the cycles swing, and no solid passes that test in all of them, one that passes it in over half of them is named. Wherever growth passed those tests as self-limited, up to five cycles were also run with the precursor's dose 100 times as long, and likewise with that of any co-reactant with Al or Zn. The precursor's part of a deposit is its metal, and that co-reactant's is all the rest. Unless that part was then under 4.5 atoms a nm², or under 7.5 times the usual growth, whole runs followed with the dose 10 and 100 times as long, and one that swings gives its mean. A rise from one length to the next is steep if each usual dose's length adds over 0.15 atoms a nm², and over a quarter of the usual growth. Growth doesn't count as self-limited where that part passes 45 atoms a nm² (80 for the precursor on a metal, with a co-reactant of Si or B, or with one of Al or Zn where the precursor alone deposits under 0.15) with or after a steep rise, even if it then levels off. Where the hundredfold dose gave under 45, but over 13.5 and over 22.5 times the usual growth, a dose 1,000 times as long was run too, which counts only if its own rise is steep. All those runs start from the clean face, which a longer dose can poison sooner, so a rise can be missed. The amounts are given up to 400 °C, and not for the further runs. All four functionals put every checked deposition from a halide, a carbonyl or RuO4 too far uphill, by about half of its enthalpy's mean size, so a lack of growth, or etching, may be false even where they agree.", "doubt": "Any metal from the precursor by itself grows at this compound face's rates, though it would soon cover the face, so such growth may be false. The precursor's carbon has no sink in the model's main runs, so any that stays shuts the face, and limits the growth by assumption. A lack of deposition by the precursor alone, or a window's upper end, is therefore no sign that it's stable. In the other limit, if its carbon can also become graphite with no barrier, which may be too easy, the precursor alone still stops up to 650 °C in rev-vdW-DF2. Other residues, or fragments that don't reach bare C, can still shut the face, so that is no sign of stability either. Each functional takes free Co(acac)2 at its own lowest spin, with 1 unpaired electron in rev-vdW-DF2, but 3 in r²SCAN+rVV10. On the face they all began from rev-vdW-DF2's spin, so one that favours another may bind it too weakly, by up to several tenths of an eV. Up to 400 °C the film is etched as CoCl2 in only some functionals (400 °C in optB88-vdW; 325 to 400 °C in RPBE), so that may be their error. At 325 °C that gas's vapour pressure is about 1e-1 Pa in rev-vdW-DF2, 1e-4 Pa in r²SCAN+rVV10, 1e-2 Pa in optB88-vdW and 1e9 Pa in RPBE.", "rev-vdW-DF2": {"outcomes": {"50 to 125 °C": "no growth of CoSi, with solid SiO2 favoured", "150 to 250 °C": "no growth of CoSi", "275 to 300 °C": "self-limited growth, with solid SiC favoured", "325 to 400 °C": "self-limited growth", "425 to 525 °C": "etching; a dose converts or removes nearly all of the main solid within reach, so the amounts may depend on that assumed depth", "550 to 650 °C": "etching; a dose converts or removes nearly all of the main solid within reach, so the amounts may depend on that assumed depth; the precursor by itself deposits more if its residues can form Co3C (which is unstable to its elements at 300 °C, and so stands for an impure film)"}, "°C": [100, 150, 200, 250, 300, 350, 400], "Co in a cycle": [0.022, 0, 0, 0, 0.7, 1.5, 1.4], "Si in a cycle": [0.022, 0, 0, 0, 0.7, 1.5, 1.4], "Co from the precursor alone, with no sink for its carbon": [0, 0, 0, 0, 0, 0.0091, 0], "Co from the precursor alone, if its residues can form solids, and its carbon graphite, with no barrier": [0, 0, 0, 0, 0, 0.023, 0], "still_changing_in_the_last_cycle": "75 °C", "C left in broken ligands by its first dose": [13, 13, 15, 15, 14, 10, 7.8], "at_250_°C_where_the_cycles_give_no_growth": {"left_on_each_nm2": {"CH2CCHCCH*": 3.4, "Si*": 1.8}, "most_limiting_step": "CH2CCHCCH* → CH2CCHC* + CH*, in the dose and purge of H2. Its barrier on the bare face is 1.63 eV. Made ten times faster both ways, it raises the growth a few cycles later from 0.0018 to 0.021, the most of 47 tried that pile up no residue. Over the last 20 of 200 more cycles the mean growth is 0.022 with that haste, and 0.0018 without."}}, "r²SCAN+rVV10": {"°C": [100, 150, 200, 250, 300, 350, 400], "Co in a cycle": [0, 0.0061, 0, 0, 0, 1.4], "Si in a cycle": [0.017, 0.013, 0, 0.0059, 0, 1.4], "Co from the precursor alone, with no sink for its carbon": [0, 0, 0, 0, 0, 0, 0], "Co from the precursor alone, if its residues can form solids, and its carbon graphite, with no barrier": [0, 0, 0, 0, 0, 0, 0.012], "still_changing_in_the_last_cycle": "150 and 300 °C", "where_the_layer_swings_from_cycle_to_cycle_so_that_the_last_ones'_mean_is_given": "400 °C", "C left in broken ligands by its first dose": [11], "at_300_°C_where_the_cycles_give_no_growth": {"left_on_each_nm2": {"Si*": 6.3, "CH2CCHCCH*": 3.4}, "most_limiting_step": "CH2CCHCCH* → CH2CCHC* + CH*, in the dose and purge of H2. Its barrier on the bare face is 1.76 eV. Made ten times faster both ways, it raises the growth a few cycles later from 0.0022 to 0.12, the most of 49 tried that pile up no residue. Over the last 20 of 200 more cycles the mean growth is 0.12 with that haste, and 0.0062 without."}}, "optB88-vdW": {"outcomes": {"50 to 150 °C": "no growth of CoSi, with solid SiO2 favoured", "175 to 200 °C": "no growth of CoSi", "225 to 250 °C": "no growth of CoSi, with solid SiC favoured", "275 °C": "no growth of CoSi, with solid C favoured", "300 to 325 °C": "self-limited growth, off the film's composition, with solid C favoured", "350 to 375 °C": "self-limited growth, off the film's composition", "400 °C": "etching", "425 to 650 °C": "etching; a dose converts or removes nearly all of the main solid within reach, so the amounts may depend on that assumed depth"}, "°C": [100, 150, 200, 250, 300, 350, 400], "Co in a cycle": [0.018, 0, 0, 0, 0.34, 1.3, -1.4], "Si in a cycle": [0.017, 0, 0, 0, 0.096, 0, -1.4], "Co from the precursor alone, with no sink for its carbon": [0.013, 0, 0, 0, 0, 0, 0], "Co from the precursor alone, if its residues can form solids, and its carbon graphite, with no barrier": [0.013, 0, 0, 0, 0.0054, 0, 0], "still_changing_in_the_last_cycle": "125 °C", "C left in broken ligands by its first dose": [13, 14, 16, 17, 15, 7.1, 4.3], "at_275_°C_where_the_cycles_give_no_growth": {"left_on_each_nm2": {"CH2CCHCCH*": 3.1, "C2*": 0.3, "Cl*": 0.069}, "most_limiting_step": "CH2CCHCCH* → CH2CCHC* + CH*, in the dose and purge of H2. Its barrier on the bare face is 1.63 eV. Made ten times faster both ways, it raises the growth a few cycles later from 0.066 to 0.19, the most of 38 tried that pile up no residue. Over the last 20 of 200 more cycles the mean growth is 0.19 with that haste, and 0.066 without."}}, "RPBE": {"outcomes": {"50 to 300 °C": "no growth of CoSi", "325 to 450 °C": "etching", "475 to 650 °C": "etching; a dose converts or removes nearly all of the main solid within reach, so the amounts may depend on that assumed depth"}, "°C": [100, 150, 200, 250, 300, 350, 400], "Co in a cycle": [0, 0, 0, 0, -0.065, -0.7, -2.3], "Si in a cycle": [0, 0, 0, 0, -0.065, -0.7, -2.3], "Co from the precursor alone, with no sink for its carbon": [0, 0, 0, 0, 0, 0, 0], "Co from the precursor alone, if its residues can form solids, and its carbon graphite, with no barrier": [0, 0, 0, 0, 0, 0, 0], "C left in broken ligands by its first dose": [0, 0, 0, 0, 0, 0, 0], "at_300_°C_where_the_cycles_give_no_growth": {"left_on_each_nm2": {}}}, "rev-vdW-DF2, if every adsorbate crowds every other": {"50 to 100 °C": "no growth of CoSi, with solid SiO2 favoured", "125 °C": "no growth of CoSi", "150 to 200 °C": "no growth of CoSi, with solid C favoured", "225 to 275 °C": "no growth of CoSi", "300 to 325 °C": "self-limited growth, off the film's composition, with solid C favoured", "350 to 375 °C": "self-limited growth", "400 °C": "growth; the deposit rises steeply with a longer dose of Co(acac)2, to several layers", "425 °C": "unlimited growth, with solid SiO2 favoured", "450 to 650 °C": "unlimited growth, off the film's composition, with solid SiO2 favoured"}, "rev-vdW-DF2, if a metal atom can join or leave the film with one halogen, as at a kink": {"50 to 125 °C": "no growth of CoSi, with solid SiO2 favoured", "150 to 250 °C": "no growth of CoSi", "275 to 325 °C": "self-limited growth, with solid SiC favoured", "350 to 400 °C": "self-limited growth", "425 to 525 °C": "etching; a dose converts or removes nearly all of the main solid within reach, so the amounts may depend on that assumed depth", "550 to 650 °C": "etching; a dose converts or removes nearly all of the main solid within reach, so the amounts may depend on that assumed depth; the precursor by itself deposits more if its residues can form Co3C (which is unstable to its elements at 300 °C, and so stands for an impure film)"}}, "one_simulated_cycle": {"about": "Cycle 5 of rev-vdW-DF2's simulation at 375 °C, on each nm². Only the largest amounts are given.", "doses": [{"dose": "Co(acac)2", "gases_given_off_less_taken_up": {"H2(g)": 6.3, "Co(acac)2(g)": -1.4, "CO(g)": 1.1, "CH2CCHCCH(g)": 0.82, "C2H2(g)": 0.2, "CO2(g)": 0.2, "H2O(g)": 0.034}, "left_after_its_purge": {"O*": 3.9, "C2*": 2.1, "CH2CCHCCH*": 0.61}, "change_in_solids": {"Co2Si(s)": 0.95, "CoSi(s)": -0.56}}, {"dose": "SiHCl3", "gases_given_off_less_taken_up": {"SiHCl3(g)": -3200, "SiCl2(g)": 2400, "HCl(g)": 1500, "H2(g)": 840, "SiCl4(g)": 840, "H2O(g)": 1.1, "CO(g)": 0.94}, "left_after_its_purge": {"Cl*": 4.5, "C2*": 2.9, "Si*": 0.29, "SiCl*": 0.071}, "change_in_solids": {"CoSi(s)": 1.9, "Co2Si(s)": -0.95}}, {"dose": "H2", "gases_given_off_less_taken_up": {"H2(g)": -8.2, "HCl(g)": 4.6, "C2H4(g)": 2.9, "CH4(g)": 0.081, "C2H6(g)": 0.013}, "left_after_its_purge": {"Si*": 0.38}, "change_in_solids": {}}]}, "simulated_window_up_to_400_°C": {"rev-vdW-DF2": "325 to 400 °C", "r²SCAN+rVV10": "325 to 350 and 400 °C", "optB88-vdW": "none", "RPBE": "none", "agreement": "The functionals disagree on whether there is one.", "rev-vdW-DF2, if every adsorbate crowds every other": "350 to 375 °C", "rev-vdW-DF2, if a metal atom can join or leave the film with one halogen, as at a kink": "350 to 400 °C", "what the precursor's own deposition leaves of each window if its carbon can also become graphite with no barrier": {"rev-vdW-DF2": "325 to 400 °C", "r²SCAN+rVV10": "325 to 350 and 400 °C"}, "caveat": "Within rev-vdW-DF2's window, a long dose of the precursor by itself favours solid SiO2. It might go on decomposing on that solid, which the model can't show, so a real window may end far lower.", "solids_within_a_cycle": "At 375 °C rev-vdW-DF2 favours solid SiO2 after Co(acac)2, by 0.95 eV an atom; and C after SiHCl3, by 0.84 eV an atom. The model keeps such atoms on top, for another dose to remove, so a real film may be less pure, or that solid.", "self-limited growth, without the window's other conditions": {"rev-vdW-DF2": "275 to 400 °C", "r²SCAN+rVV10": "325 to 400 °C", "optB88-vdW": "300 to 375 °C", "RPBE": "none"}}}